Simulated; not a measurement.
{"material": "amorphous Hf₈₃Ti₉Ta₈ oxide", "nominal_atomic_percent": {"Hf": 27.3, "O": 67.11, "Ta": 2.63, "Ti": 2.96}, "how_its_cells_were_made": "The learned potential PET-MAD-S 1.6 cooled 6 melts of about 99 atoms (starting temperature 4000 to 4400 K) at 88 to 290 K/ps, with its pressure corrected to DFT's, to 45% of their starting temperature, and then to 300 K in a few ps. VASP, in r²SCAN+rVV10 without spin, then relaxed each glass's atoms and volume at 0 K. Springs kept the hot anions from pairing. So fast a quench leaves more disorder than a real glass has, and the composition may really crystallise or unmix.", "cell": "Number 4 of 6. One cell's values scatter about the glass's.", "atoms_in_the_cell": {"Hf": 28, "O": 67, "Ta": 2, "Ti": 3}, "structure": {"method": "A learned potential's quench, last relaxed in r²SCAN+rVV10 by our DFT code.", "cubic_cell_side_angstrom": 10.72, "positions_angstrom": {"Hf": [[1.84, 10.64, 8.38], [6.64, 2.0, 5.65], [1.6, 7.88, 4.43], [10.05, 10.08, 10.38], [4.81, 8.69, 2.64], [2.86, 1.72, 10.67], [0.6, 0.26, 2.43], [5.21, 6.53, 0.21], [2.14, 4.1, 3.87], [9.88, 3.06, 4.6], [6.4, 8.55, 5.54], [4.94, 1.22, 8.21], [2.65, 2.46, 6.38], [4.24, 6.21, 6.24], [8.92, 6.51, 10.46], [7.81, 10.49, 7.75], [6.84, 6.7, 8.14], [3.47, 4.47, 8.9], [0.87, 7.53, 7.73], [7.53, 0.59, 2.74], [9.05, 2.49, 10.57], [2.19, 7.86, 0.72], [10.18, 4.63, 7.61], [6.82, 9.37, 0.19], [0.88, 4.94, 10.41], [8.63, 8.42, 3.05], [4.33, 9.01, 8.83], [10.43, 5.76, 2.67]], "O": [[10.45, 7.66, 3.63], [3.45, 4.34, 6.88], [10.01, 1.15, 1.17], [4.7, 2.03, 6.37], [0.7, 9.34, 1.03], [9.77, 4.76, 0.72], [6.91, 3.92, 5.59], [4.37, 6.54, 2.1], [1.44, 5.94, 3.88], [5.94, 10.46, 1.56], [6.82, 9.49, 3.66], [5.01, 5.69, 8.39], [10.56, 6.31, 6.65], [6.57, 10.5, 6.1], [9.46, 10.2, 3.68], [3.58, 3.62, 2.52], [5.81, 1.63, 3.7], [7.4, 3.28, 9.85], [0.4, 3.77, 2.93], [8.62, 5.71, 8.34], [9.16, 4.94, 4.12], [0.11, 6.78, 9.63], [8.44, 9.87, 1.39], [6.58, 5.18, 3.22], [2.37, 8.57, 8.99], [4.1, 8.52, 0.44], [7.06, 6.01, 10.19], [6.42, 7.86, 1.46], [1.27, 0.81, 6.57], [9.27, 0.17, 6.45], [3.96, 5.18, 4.48], [9.41, 3.25, 6.48], [0.58, 8.86, 6.12], [8.26, 1.86, 4.24], [3.0, 2.15, 4.4], [2.65, 8.19, 2.63], [4.77, 7.86, 4.52], [7.6, 8.47, 7.35], [4.76, 2.82, 9.51], [2.47, 7.18, 6.3], [4.98, 8.02, 7.17], [1.2, 6.19, 1.29], [2.38, 3.65, 10.57], [1.14, 3.6, 5.6], [0.27, 1.41, 4.15], [3.64, 0.13, 9.75], [10.36, 3.51, 9.37], [1.31, 9.87, 3.98], [3.95, 10.39, 3.33], [6.91, 1.65, 7.64], [8.62, 8.54, 10.01], [5.46, 4.56, 0.9], [1.07, 0.75, 10.01], [1.5, 5.08, 8.42], [2.74, 2.08, 8.36], [8.77, 0.71, 9.52], [3.73, 10.41, 7.42], [3.23, 6.16, 10.25], [6.37, 6.3, 6.15], [9.04, 6.99, 1.69], [2.25, 1.2, 1.84], [7.86, 7.38, 4.58], [5.92, 7.96, 9.56], [6.09, 10.38, 9.12], [4.62, 1.84, 1.09], [7.46, 2.11, 1.33], [0.08, 9.46, 8.59]], "Ta": [[0.03, 10.57, 5.39], [4.06, 1.45, 2.94]], "Ti": [[7.44, 5.43, 4.74], [6.07, 2.98, 0.29], [4.82, 4.99, 2.82]]}}, "density": {"method": "The volume that VASP's r²SCAN+rVV10 gave after the learned potential's quench.", "known_error": "It was 4% from the measured density (root mean square) in 45 oxide glasses and dense films.", "g_per_cm3": 8.86}, "thermal_conductivity": {"method": "Calculated by the harmonic theory of Allen and Feldman, in r²SCAN+rVV10 without spin, by our plane-wave PAW DFT code. That relaxed the cell's atoms again at its volume, to 0.003 eV/Å, and found its force constants by perturbation theory, at 500 eV and Γ. They were interpolated to 4×4×4 wavevectors, with the long-ranged forces of the Born charges. A mode's diffusivity sums its couplings to the others by the heat flux, and we gave that sum's delta function a Gaussian's standard deviation of 1.1 meV, which is four spacings of the lower half of the modes. The modes have Bose–Einstein statistics, and the structure is frozen at every temperature. Anharmonicity, the long free paths of sound waves, any electrons' heat and a film's interfaces are left out.", "known_error": "It usually reads low, and it failed its check on films. For about 55 bulk oxide glasses at room temperature, it gave a median 0.8 of the measured value, and 0.65 to 1.1 for eight in ten. About a quarter of those were measured as diffusivities, which we multiplied by our own heat capacities. For 19 oxide and nitride films the median was 0.8 too, but that range was 0.5 to 1.6, and it predicted the changes between one laboratory's films no better than assuming none. In–Zn and In–Ga–Zn oxides read 0.45 to 0.75, and no oxide of Hf or Zr could be checked. Other temperatures are nearly unchecked, and the cold values can be much lower still, as Si₃N₄'s was at 100 K.", "at_300_k_w_per_m_k": 0.831, "along_x_y_and_z_at_300_k_w_per_m_k": [0.839, 0.796, 0.858], "by_temperature_w_per_m_k": {"100 K": 0.406, "150 K": 0.56, "200 K": 0.678, "250 K": 0.767, "300 K": 0.831, "400 K": 0.914, "500 K": 0.96, "600 K": 0.989}}, "dielectric_response": {"method": "Perturbation theory in r²SCAN+rVV10 by our DFT code, on a shifted 2×2×2 mesh, with the ions' part from the harmonic modes at Γ. One soft mode can dominate that part in a cell.", "known_error": "These weren't themselves checked against measurements. In 356 oxide cells both constants were a median 2% above those of a method in VASP, whose static constant erred by about 25% against measured oxides. That one was 1.6 to 1.8 times too high for five of nine films with much La or Zr, and only 0.4 to 0.6 of the four highest measured constants, those of Nb₂O₅, SrTa₂O₆, LaLuO₃ and a bismuth borate.", "electronic_dielectric_constant": 4.47, "static_dielectric_constant": 20.1, "mean_born_charges_e": {"Hf": 5.01, "O": -2.5, "Ta": 6.33, "Ti": 4.83}}, "notes_on_the_results": {"remarks": ["1 of the 6 melts showed Bragg peaks at first, and ended amorphous only when cooled again, faster."]}, "run_times": ["r²SCAN+rVV10 relaxation, perturbation theory with a field and Allen–Feldman sums in our DFT code (100 atoms): 907 s on 16 vCPUs (AMD EPYC)."]}